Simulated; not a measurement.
{"material": "Ge/Si₀.₉₃₇₅Sn₀.₀₆₂₅ on Ge(001)", "family": "junctions of silicon, germanium and tin", "design": {"substrate": "Ge", "face": "001", "first": "Ge", "second": "Si0.9375Sn0.0625"}, "junction": "Ge/Si₀.₉₃₇₅Sn₀.₀₆₂₅ on Ge(001)", "substrate": "Ge", "face": "001", "method": "VASP. Each layer is strained to the substrate's lattice and relaxed in r²SCAN+rVV10. Its band edges are HSE06's, plus the shift that spin–orbit coupling gives the valence edge in r²SCAN. A superlattice of the two, relaxed in r²SCAN, lines them up. An alloy's conduction edge is the centre of its lowest unfolded valley. Its valence edge comes from the centre of its cell's three top levels, split again by the standard three-band formula, with its parents' calculated splitting under this strain and the cell's own strength of spin–orbit coupling.", "check_against_measurements": {"summary": "Against 19 measured junctions on (001), the barrier for holes missed by 0.10 eV on average, which passed narrowly. Most were measured by only one laboratory each, 17 have pure silicon as one side, and only three differ in tin, by up to 10%. The four barriers for electrons all join silicon to alloys with at most 35% germanium, so those in germanium-rich or tin alloys are unchecked, as are junctions of germanium with its tin alloys, the (110) face and the gaps.", "properties": {"barrier for holes": {"bar": "met", "least_change_taken_as_resolved": "0.2 eV"}, "barrier for electrons": {"bar": "missed, with only four measured junctions against the six needed, though those were 0.05 eV off on average", "least_change_taken_as_resolved": "0.2 eV"}}}, "limits": "The atoms are at rest and the interfaces abrupt. Each layer is taken as coherent and uniform, whether or not it could be grown so. This method's gaps are mostly too small, by up to about 0.3 eV in cubic III–V compounds, 0.5 in cubic II–VI ones and 0.9 in ZnO, so it can close a narrow gap that is really open. Against the centre of the top levels in cells of 256 atoms, in r²SCAN without spin–orbit coupling, an alloy's valence edge was mostly within 0.04 eV, but up to 0.12 too low in alloys of very unlike anions, whose highest, partly localised level lay up to 0.18 above it. The small cell also mixes the valleys, so the conduction edge can lie 0.3 eV above the cell's lowest level, and is then uncertain by about 0.1.", "definition": "A barrier is the step in energy that a carrier meets in passing from the first layer into the second, as the mean of the superlattice's two interfaces. For electrons it is the second layer's conduction edge less the first's, and for holes the first layer's valence edge less the second's.", "barriers_eV": {"HSE06": {"electrons": -0.634, "holes": 0.373}, "HSE06 with spin–orbit coupling": {"electrons": -0.634, "holes": 0.463}}, "alignment_as_calculated": "of type II, with electrons in the second layer and holes in the first, whose edges lie 0.08 eV apart (within the method's error of touching)", "first_layer": {"material": "Ge", "cell": "four atoms", "unstrained_a_by_Vegards_law_A": 5.65, "mean_strain_in_plane_percent": 0.0, "strain_along_growth_axis_percent": 0.0, "mean_tensile_stress_in_plane_GPa": -0.0, "mean_bond_lengths_A": {"Ge–Ge": 2.447}, "band_gap_eV": {"HSE06": 0.812, "HSE06 with spin–orbit coupling": 0.716}, "HSE06_valleys_above_conduction_edge_eV": {"L": [-0.0, -0.0, 0.0, 0.0], "Γ": [0.09], "Δ": [0.24, 0.24, 0.24], "X": [0.44, 0.44, 0.44]}, "r2SCAN_splitting_of_top_two_valence_bands_eV": 0.0, "structure_before_relaxing": {"cell_A": [[3.995, 0.0, 0.0], [0.0, 3.995, 0.0], [0.0, 0.0, 5.65]], "symbols": ["Ge", "Ge", "Ge", "Ge"], "positions_A": [[0.0, 0.0, 0.706], [1.998, 0.0, 2.119], [1.998, 1.998, 3.531], [0.0, 1.998, 4.944]]}, "structure_after_relaxing": {"cell_A": [[3.995, 0.0, 0.0], [0.0, 3.995, 0.0], [0.0, 0.0, 5.65]], "symbols": ["Ge", "Ge", "Ge", "Ge"], "positions_A": [[0.0, 0.0, 0.706], [1.998, 0.0, 2.119], [1.998, 1.998, 3.531], [0.0, 1.998, 4.944]]}}, "second_layer": {"material": "Si0.9375Sn0.0625", "cell": "one special quasirandom structure of 32 atoms", "unstrained_a_by_Vegards_law_A": 5.5, "mean_strain_in_plane_percent": 2.73, "strain_along_growth_axis_percent": -2.15, "mean_tensile_stress_in_plane_GPa": 4.4, "mean_bond_lengths_A": {"Si–Si": 2.39, "Si–Sn": 2.551}, "band_gap_eV": {"HSE06": 0.551, "HSE06 with spin–orbit coupling": 0.545}, "HSE06_valleys_above_conduction_edge_eV": {"Δ": [0.47, 0.47, 0.0], "X": [0.58, 0.55, 0.16], "L": [0.98, 0.99, 0.99, 0.98], "Γ": [2.16]}, "splitting_of_top_two_valence_bands_from_its_parents_under_this_strain_eV": 0.314, "small_cells_own_highest_level_above_the_valence_edge_eV": -0.033, "structure_before_relaxing": {"cell_A": [[7.99, 0.0, 0.0], [0.0, 7.99, 0.0], [0.0, 0.0, 10.725]], "symbols": ["Si", "Si", "Si", "Si", "Si", "Si", "Si", "Si", "Si", "Si", "Si", "Si", "Si", "Si", "Si", "Si", "Si", "Si", "Si", "Si", "Si", "Sn", "Si", "Si", "Si", "Si", "Si", "Si", "Si", "Si", "Si", "Sn"], "positions_A": [[0.0, 0.0, 0.67], [1.998, 0.0, 2.011], [1.998, 1.998, 3.352], [0.0, 1.998, 4.692], [0.0, 0.0, 6.033], [1.998, 0.0, 7.374], [1.998, 1.998, 8.714], [0.0, 1.998, 10.055], [0.0, 3.995, 0.67], [1.998, 3.995, 2.011], [1.998, 5.993, 3.352], [0.0, 5.993, 4.692], [0.0, 3.995, 6.033], [1.998, 3.995, 7.374], [1.998, 5.993, 8.714], [0.0, 5.993, 10.055], [3.995, 0.0, 0.67], [5.993, 0.0, 2.011], [5.993, 1.998, 3.352], [3.995, 1.998, 4.692], [3.995, 0.0, 6.033], [5.993, 0.0, 7.374], [5.993, 1.998, 8.714], [3.995, 1.998, 10.055], [3.995, 3.995, 0.67], [5.993, 3.995, 2.011], [5.993, 5.993, 3.352], [3.995, 5.993, 4.692], [3.995, 3.995, 6.033], [5.993, 3.995, 7.374], [5.993, 5.993, 8.714], [3.995, 5.993, 10.055]]}, "structure_after_relaxing": {"cell_A": [[7.99, 0.0, 0.0], [0.0, 7.99, 0.0], [0.0, 0.0, 10.763]], "symbols": ["Si", "Si", "Si", "Si", "Si", "Si", "Si", "Si", "Si", "Si", "Si", "Si", "Si", "Si", "Si", "Si", "Si", "Si", "Si", "Si", "Si", "Sn", "Si", "Si", "Si", "Si", "Si", "Si", "Si", "Si", "Si", "Sn"], "positions_A": [[-0.0, 0.004, 0.672], [1.984, 0.022, 2.04], [1.979, 2.017, 3.363], [0.019, 2.011, 4.679], [0.112, 0.015, 5.93], [1.972, 0.018, 7.366], [1.991, 2.004, 8.745], [0.014, 2.019, 10.119], [0.023, 3.991, 0.702], [1.984, 3.976, 2.047], [1.999, 5.975, 3.335], [0.019, 5.975, 4.676], [0.004, 3.972, 6.024], [1.976, 3.981, 7.37], [1.881, 5.992, 8.646], [0.024, 5.971, 10.115], [3.997, 0.119, 0.763], [6.008, 0.021, 2.045], [6.011, 1.996, 3.392], [3.974, 2.011, 4.686], [3.877, -0.002, 5.964], [6.008, 0.017, 7.377], [5.993, 2.114, 8.844], [3.977, 2.023, 10.124], [3.98, 3.883, 0.796], [6.01, 3.976, 2.051], [5.99, 5.995, 3.363], [3.974, 5.977, 4.682], [3.991, 3.995, 6.055], [6.015, 3.971, 7.375], [6.118, 5.868, 8.745], [3.978, 5.977, 10.113]]}}, "superlattice_before_relaxing": {"cell_A": [[7.99, 0.0, 0.0], [0.0, 7.99, 0.0], [0.0, 0.0, 33.094]], "symbols": ["Ge", "Ge", "Ge", "Ge", "Ge", "Ge", "Ge", "Ge", "Ge", "Ge", "Ge", "Ge", "Ge", "Ge", "Ge", "Ge", "Ge", "Ge", "Ge", "Ge", "Ge", "Ge", "Ge", "Ge", "Ge", "Ge", "Ge", "Ge", "Ge", "Ge", "Ge", "Ge", "Ge", "Ge", "Ge", "Ge", "Ge", "Ge", "Ge", "Ge", "Ge", "Ge", "Ge", "Ge", "Ge", "Ge", "Ge", "Ge", "Si", "Si", "Si", "Si", "Si", "Si", "Si", "Si", "Si", "Si", "Si", "Si", "Si", "Si", "Si", "Si", "Si", "Si", "Si", "Si", "Si", "Sn", "Si", "Si", "Si", "Si", "Si", "Si", "Si", "Si", "Si", "Sn", "Si", "Si", "Si", "Si", "Si", "Si", "Si", "Si", "Si", "Si", "Si", "Si", "Si", "Si", "Si", "Si"], "positions_A": [[7.99, 7.99, 0.706], [1.998, 7.99, 2.119], [1.998, 1.998, 3.531], [7.99, 1.998, 4.944], [7.99, 7.99, 6.356], [1.998, 7.99, 7.769], [1.998, 1.998, 9.181], [7.99, 1.998, 10.594], [7.99, 7.99, 12.006], [1.998, 7.99, 13.419], [1.998, 1.998, 14.831], [7.99, 1.998, 16.244], [7.99, 3.995, 0.706], [1.998, 3.995, 2.119], [1.998, 5.993, 3.531], [7.99, 5.993, 4.944], [7.99, 3.995, 6.356], [1.998, 3.995, 7.769], [1.998, 5.993, 9.181], [7.99, 5.993, 10.594], [7.99, 3.995, 12.006], [1.998, 3.995, 13.419], [1.998, 5.993, 14.831], [7.99, 5.993, 16.244], [3.995, 7.99, 0.706], [5.993, 7.99, 2.119], [5.993, 1.998, 3.531], [3.995, 1.998, 4.944], [3.995, 7.99, 6.356], [5.993, 7.99, 7.769], [5.993, 1.998, 9.181], [3.995, 1.998, 10.594], [3.995, 7.99, 12.006], [5.993, 7.99, 13.419], [5.993, 1.998, 14.831], [3.995, 1.998, 16.244], [3.995, 3.995, 0.706], [5.993, 3.995, 2.119], [5.993, 5.993, 3.531], [3.995, 5.993, 4.944], [3.995, 3.995, 6.356], [5.993, 3.995, 7.769], [5.993, 5.993, 9.181], [3.995, 5.993, 10.594], [3.995, 3.995, 12.006], [5.993, 3.995, 13.419], [5.993, 5.993, 14.831], [3.995, 5.993, 16.244], [7.99, 0.004, 17.622], [1.984, 0.022, 18.99], [1.979, 2.017, 20.313], [0.019, 2.011, 21.629], [0.112, 0.015, 22.88], [1.972, 0.018, 24.316], [1.991, 2.004, 25.695], [0.014, 2.019, 27.069], [0.023, 3.991, 17.652], [1.984, 3.976, 18.998], [1.999, 5.975, 20.285], [0.019, 5.975, 21.626], [0.004, 3.972, 22.974], [1.976, 3.981, 24.32], [1.881, 5.992, 25.596], [0.024, 5.971, 27.065], [3.997, 0.119, 17.713], [6.008, 0.021, 18.995], [6.011, 1.996, 20.342], [3.974, 2.011, 21.636], [3.877, 7.988, 22.914], [6.008, 0.017, 24.327], [5.993, 2.114, 25.794], [3.977, 2.023, 27.074], [3.98, 3.883, 17.746], [6.01, 3.976, 19.001], [5.99, 5.995, 20.313], [3.974, 5.977, 21.632], [3.991, 3.995, 23.005], [6.015, 3.971, 24.325], [6.118, 5.868, 25.695], [3.978, 5.977, 27.063], [7.99, 0.004, 28.385], [1.984, 0.022, 29.753], [1.979, 2.017, 31.076], [0.019, 2.011, 32.392], [0.023, 3.991, 28.415], [1.984, 3.976, 29.76], [1.999, 5.975, 31.048], [0.019, 5.975, 32.389], [3.997, 0.119, 28.476], [6.008, 0.021, 29.758], [6.011, 1.996, 31.105], [3.974, 2.011, 32.399], [3.98, 3.883, 28.509], [6.01, 3.976, 29.764], [5.99, 5.995, 31.076], [3.974, 5.977, 32.395]]}, "superlattice_after_relaxing": {"cell_A": [[7.99, 0.0, 0.0], [0.0, 7.99, 0.0], [0.0, 0.0, 33.094]], "symbols": ["Ge", "Ge", "Ge", "Ge", "Ge", "Ge", "Ge", "Ge", "Ge", "Ge", "Ge", "Ge", "Ge", "Ge", "Ge", "Ge", "Ge", "Ge", "Ge", "Ge", "Ge", "Ge", "Ge", "Ge", "Ge", "Ge", "Ge", "Ge", "Ge", "Ge", "Ge", "Ge", "Ge", "Ge", "Ge", "Ge", "Ge", "Ge", "Ge", "Ge", "Ge", "Ge", "Ge", "Ge", "Ge", "Ge", "Ge", "Ge", "Si", "Si", "Si", "Si", "Si", "Si", "Si", "Si", "Si", "Si", "Si", "Si", "Si", "Si", "Si", "Si", "Si", "Si", "Si", "Si", "Si", "Sn", "Si", "Si", "Si", "Si", "Si", "Si", "Si", "Si", "Si", "Sn", "Si", "Si", "Si", "Si", "Si", "Si", "Si", "Si", "Si", "Si", "Si", "Si", "Si", "Si", "Si", "Si"], "positions_A": [[7.986, 7.978, 0.681], [2.004, 7.985, 2.089], [2.0, 2.0, 3.501], [7.992, 1.999, 4.924], [7.991, 7.992, 6.348], [1.997, 7.992, 7.772], [1.997, 1.998, 9.193], [7.992, 1.998, 10.614], [7.993, 7.99, 12.032], [1.996, 7.99, 13.458], [1.996, 1.995, 14.883], [7.983, 1.992, 16.305], [7.99, 4.01, 0.668], [2.004, 4.003, 2.084], [2.005, 5.993, 3.513], [7.992, 5.992, 4.929], [7.991, 3.994, 6.349], [1.997, 3.994, 7.772], [1.997, 5.992, 9.191], [7.992, 5.992, 10.613], [7.991, 3.994, 12.036], [1.996, 3.994, 13.462], [1.995, 5.994, 14.879], [7.983, 5.996, 16.302], [4.002, 7.989, 0.659], [5.989, 7.984, 2.099], [5.992, 2.001, 3.505], [3.995, 2.0, 4.927], [3.996, 7.994, 6.352], [5.994, 7.992, 7.772], [5.994, 1.998, 9.195], [3.994, 1.998, 10.614], [3.992, 7.99, 12.033], [5.994, 7.991, 13.446], [5.993, 1.991, 14.871], [4.001, 1.991, 16.301], [3.998, 3.999, 0.649], [5.989, 4.003, 2.088], [5.988, 5.991, 3.518], [3.995, 5.992, 4.94], [3.995, 3.993, 6.354], [5.994, 3.994, 7.772], [5.993, 5.993, 9.193], [3.994, 5.992, 10.613], [3.994, 3.995, 12.038], [5.993, 3.994, 13.456], [5.994, 5.998, 14.866], [4.001, 5.996, 16.292], [7.987, -0.003, 17.681], [2.002, -0.006, 18.988], [2.008, 2.026, 20.264], [0.022, 2.016, 21.574], [0.114, 0.027, 22.856], [1.968, 0.023, 24.305], [1.99, 2.005, 25.689], [0.02, 2.022, 27.066], [-0.013, 3.996, 17.661], [2.002, 3.998, 18.936], [1.998, 5.961, 20.285], [0.021, 5.97, 21.627], [0.004, 3.961, 22.958], [1.973, 3.976, 24.312], [1.879, 5.992, 25.583], [0.03, 5.968, 27.059], [3.997, -0.007, 17.67], [5.986, -0.006, 18.998], [5.979, 1.997, 20.312], [3.969, 2.015, 21.632], [3.873, 7.99, 22.908], [6.011, 0.022, 24.318], [5.993, 2.117, 25.795], [3.972, 2.028, 27.073], [4.006, 3.999, 17.65], [5.986, 3.998, 18.993], [5.988, 5.991, 20.332], [3.97, 5.971, 21.638], [3.99, 3.992, 23.006], [6.017, 3.966, 24.319], [6.12, 5.865, 25.689], [3.973, 5.974, 27.061], [7.993, 0.006, 28.372], [1.98, 0.026, 29.746], [1.969, 1.987, 31.115], [-0.003, 1.993, 32.438], [0.035, 3.991, 28.42], [1.979, 3.973, 29.805], [1.998, 6.006, 31.067], [-0.003, 6.001, 32.379], [3.996, 0.123, 28.47], [6.015, 0.026, 29.74], [6.025, 1.997, 31.094], [4.001, 1.993, 32.384], [3.968, 3.881, 28.522], [6.016, 3.974, 29.751], [5.995, 5.998, 31.047], [4.001, 6.0, 32.374]]}, "run_times": ["r²SCAN+rVV10 relaxation of a strained layer in VASP, 2 runs (4 to 32 atoms): 76 to 774 s each on 16 vCPUs (AMD EPYC, Intel Xeon).", "r²SCAN and HSE06 levels of a strained layer in VASP, 2 runs (4 to 32 atoms): 237 to 423 s each on 16 vCPUs (AMD EPYC, Intel Xeon).", "r²SCAN levels of a strained layer, without and with spin–orbit coupling, in VASP, 2 runs (4 to 32 atoms): 44 to 227 s each on 16 vCPUs (AMD EPYC).", "r²SCAN relaxation of the superlattice in VASP (96 atoms): 1,614 s on 60 vCPUs (AMD EPYC)."]}